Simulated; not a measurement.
{"material": "amorphous Si₆₄Y₃₆ oxynitride with 7% N", "family": "silicate, aluminate and oxynitride glasses", "design": {"Al": 0, "Mg": 0, "Sr": 0, "La": 0, "Y": 36, "Sc": 0, "Ta": 0, "Ti": 0, "nitrogen": 7}, "nominal_atomic_percent": {"Si": 23.2, "Y": 13.05, "O": 59.28, "N": 4.46}, "method": "A learned potential (a NEP fitted to r²SCAN) cooled 16 melts of about 400 atoms from 3933 K at 7 K/ps in LAMMPS. Anions were kept from pairing in the melts, and any percentage of N in the name is of the anions. The densities and neighbours are the potential's, at 300 K, over the 16 that stayed amorphous. The mean coordination counts the anions around a cation, which lie within 2.1 Å of Si and 3 Å of Y, or 0.1 Å more for nitrogen. The neighbours are counted in the same way. The rest are means over small cells, which the potential quenched faster. r²SCAN in the DFT code relaxed the atoms without spin, in a cell whose volume the potential had set, and HSE06 was run on the result. A gap lies between a cell's highest filled and lowest empty levels at Γ, so tail and defect states count. The formation energy is from the elements' crystals and O₂ and N₂ molecules, with no correction. The quench is many orders of magnitude faster than any real melt's, and the glass has no hydrogen or pores, so a deposited film may be denser or lighter. This composition may crystallise, unmix or lose nitrogen when it is really melted.", "check_against_measurements": {"summary": "This method's density was compared with 56 measurements on bulk silicate, aluminate and oxynitride glasses, of which 23 were new after the potential's last refit. It was 4% low on average and 11% low at worst, in the only glass with Ta, and a change between two glasses was off by 3.7% (root mean square). Only one glass had Ti, and every one with nitrogen also had Mg, Sr, Sc, Y or La. The number density is the same quantity over the known mean mass, so it has the same errors. No deposited film was compared, and nor was any gap, formation energy or coordination number.", "properties": {"density": {"bar": "met", "least_change_taken_as_resolved": "8%"}, "number density": {"bar": "met", "least_change_taken_as_resolved": "8%"}}}, "density_g_per_cm3": {"mean": 3.412, "standard_error": 0.011}, "atoms_per_nm3": {"mean": 72.813, "standard_error": 0.227}, "mean_coordination": {"mean": 4.89, "standard_error": 0.012}, "formation_energy_ev_per_atom": {"mean": -3.081, "standard_error": 0.017}, "r2scan_gap_ev": {"mean": 4.254, "standard_error": 0.114}, "hse06_gap_ev": {"mean": 5.212, "standard_error": 0.12}, "each_glass_density_g_per_cm3": [3.348, 3.431, 3.379, 3.418, 3.481, 3.331, 3.345, 3.411, 3.389, 3.421, 3.483, 3.415, 3.416, 3.436, 3.426, 3.465], "neighbours": {"Si": {"O": {"number": 3.561, "distance_angstrom": 1.637}, "N": {"number": 0.444, "distance_angstrom": 1.711}}, "Y": {"O": {"number": 6.113, "distance_angstrom": 2.369}, "N": {"number": 0.354, "distance_angstrom": 2.473}}}, "small_cells": {"asked": 6, "relaxed": 6, "with_hse06": 6, "whose_relaxation_ended_early": 0, "with_crystalline_order": 0}, "run_times": ["a learned potential's quench at 7 K/ps in LAMMPS, 4 melts to a run, 4 runs (400 atoms): 3,558 to 5,885 s each on 4 vCPUs (AMD EPYC).", "a learned potential's quench of 6 small cells in LAMMPS (80 atoms): 373 s on 4 vCPUs (AMD EPYC).", "r²SCAN relaxation, 6 runs (80 atoms): 33 to 110 s each on 16 vCPUs (Intel Xeon).", "r²SCAN single point, 6 runs (80 atoms): 7 to 18 s each on 16 vCPUs (Intel Xeon).", "HSE06 single point, 6 runs (80 atoms): 16 to 38 s each on 16 vCPUs (Intel Xeon)."]}